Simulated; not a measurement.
{"subject": "Segregation of B as an interstitial to the Σ5 (310)[001] symmetric tilt boundary of NiSi2 (fluorite)", "series": ["Guests as interstitials at the Σ5 (310)[001] symmetric tilt boundary of NiSi2 (fluorite), in which the guest changes", "B as an interstitial at the grain boundaries of NiSi2 (fluorite), in which the boundary changes"], "method": "Plane-wave PAW r²SCAN, at a cutoff of 480 eV, with no spin–orbit coupling, zero-point energy or entropy. The periodic cell has 168 sites and one guest for every 0.92 nm² of the boundary, 10.1 Å from its images. Its size is fixed, and its second boundary, whose atoms are held, is 12.3 Å away. The learned potential PET-MAD proposed forms at the boundary from 66 starts. r²SCAN relaxed 6 of those forms, mostly the likeliest to be lowest. The perfect crystal, in a cell of 96 sites, was searched likewise. The potential also started the guest on the host's sites, with that atom pushed into a hole or onto the face, and in further holes. Forms that DFT found lower from those are included. Throughout, the perfect crystal included, the guest is an added atom. It may prefer another sort of site, which isn't compared here. A guest beside a vacancy wasn't tried, and a large one may lie lower there. Relaxations ran to 0.015 eV/Å, looser than the program's default, on 4 k-points with a Gaussian smearing of 0.25 eV. Each energy is a single point on 28 k-points, at a smearing of 0.15 eV, with a search for lower electronic states, extrapolated to no smearing. In those the program solves a few k-points and interpolates to the rest, which isn't its default, and the search's trials take a coarser mesh. The other cells' meshes are about as dense. The other methods are such single points on r²SCAN's lowest structures, scaled to their own volume of NiSi2: PBEsol (360 eV, lengths × 1.0007) and RPBE (360 eV, lengths × 1.0174). Neighbours are an element's atoms up to 1.25 times as far as its nearest. A segregation energy is a form's energy less that of the guest's lowest form in the perfect crystal, so a negative one means that the boundary binds it. Whether the guest would dissolve or precipitate isn't tested.", "known_errors": "In our tests on 6 cases in conducting compounds, twice the area moved the lowest segregation energy by 0.03 eV on average (3% of the mean size, and at most 0.05 eV), and the change in the work of separation by 0.02 eV on average (2% of the mean size, and at most 0.03 eV). Harder searches on other potentials found a form over 0.05 eV lower, in the bulk or at the boundary, in 1 of 20 random cases, and on the faces in 1 of 20. The wider cells were of NiAl, RuAl and TiN, the searches were in those, ZrN and TaN, and neither had a silicide or an antisite. An added guest in a conducting compound has many forms. ", "lab_check": "Too few measurements could be compared to pass or fail our segregation energies in conducting compounds. Against the only one, a loosely measured free energy in NiAl, r²SCAN bound the guest too strongly, by 438% of the measured size.", "clean_boundary": {"method": "r²SCAN", "crystal": "fluorite", "sigma": 5, "disorientation_deg": 36.87, "energy_J_m2": 0.841, "excess_volume_A": 0.36, "roomiest_hole_radius_A": 2.58, "roomiest_hole_radius_in_the_bulk_A": 2.33, "repeat_in_coincidence_cells": 1, "found_by": "A search of 4,698 trials on interatomic potentials, ranked by the learned PET-MAD, varied the grains' slide, the boundary's number of atoms and its repeat, at the crystal's composition. r²SCAN relaxed the lowest candidates, and this is the lowest of those that ended soundly, or the simplest that ties with it."}, "in_the_perfect_crystal": [{"form": "interstitial", "r²SCAN": {"nearest_site_of_the_clean_cell_A": 0.77, "guest_to_neighbours_A": {"Ni": [1.9], "Si": [2.05, 2.06, 2.06, 2.06]}, "guest_Voronoi_volume_A3": 10.6, "largest_move_of_the_host_A": 1.13, "guest_Bader_charge_e": -1.67}}, {"form": "interstitial", "r²SCAN": {"nearest_site_of_the_clean_cell_A": 1.32, "guest_to_neighbours_A": {"Ni": [1.89], "Si": [1.92, 1.92, 2.08, 2.09]}, "guest_Voronoi_volume_A3": 10.3, "largest_move_of_the_host_A": 0.58, "guest_Bader_charge_e": -2.0, "above_the_lowest_eV": 0.1}}], "at_the_boundary": [{"form": "interstitial, 0.9 Å from the plane", "such_places_per_nm2": 2.18, "r²SCAN": {"nearest_site_of_the_clean_cell_A": 1.71, "guest_to_neighbours_A": {"Si": [2.01, 2.02, 2.04, 2.1, 2.11], "Ni": [2.08]}, "guest_Voronoi_volume_A3": 10.2, "largest_move_of_the_host_A": 0.35, "guest_Bader_charge_e": -2.39, "segregation_energy_eV": -3.37}}, {"form": "near a site of Ni, whose atom it has pushed into a hole, 0.2 Å from the plane", "such_places_per_nm2": 2.18, "r²SCAN": {"site_without_the_guest": {"neighbours": "5 Si at a mean 2.38 Å and 3 Ni at a mean 2.55 Å", "Voronoi_volume_A3": 13.3}, "guest_to_the_pushed_atom_A": 1.97, "guest_off_that_site_A": 0.61, "guest_to_neighbours_A": {"Ni": [1.97, 2.16, 2.27, 2.31], "Si": [2.14, 2.28, 2.4]}, "guest_Voronoi_volume_A3": 10.9, "largest_move_of_the_host_but_for_the_pushed_atom_A": 0.58, "guest_Bader_charge_e": -0.48, "segregation_energy_eV": -2.73}}, {"form": "interstitial, 0.9 Å from the plane", "such_places_per_nm2": 2.18, "r²SCAN": {"nearest_site_of_the_clean_cell_A": 1.87, "guest_to_neighbours_A": {"Si": [2.05, 2.06, 2.13, 2.14], "Ni": [2.13, 2.18]}, "guest_Voronoi_volume_A3": 11.8, "largest_move_of_the_host_A": 0.76, "guest_Bader_charge_e": -1.44, "segregation_energy_eV": -2.42}}, {"form": "interstitial, on the plane", "such_places_per_nm2": 2.18, "r²SCAN": {"nearest_site_of_the_clean_cell_A": 1.03, "guest_to_neighbours_A": {"Si": [1.96, 2.05, 2.22], "Ni": [1.99, 2.06, 2.44]}, "guest_Voronoi_volume_A3": 10.6, "largest_move_of_the_host_A": 0.94, "guest_Bader_charge_e": -1.13, "segregation_energy_eV": -2.16}}, {"form": "interstitial, 0.9 Å from the plane", "such_places_per_nm2": 2.18, "r²SCAN": {"nearest_site_of_the_clean_cell_A": 1.91, "guest_to_neighbours_A": {"Si": [2.04, 2.09, 2.12, 2.34], "Ni": [2.15, 2.3]}, "guest_Voronoi_volume_A3": 11.3, "largest_move_of_the_host_A": 1.38, "guest_Bader_charge_e": -1.19, "segregation_energy_eV": -2.05}}, {"form": "interstitial, 1.4 Å from the plane", "such_places_per_nm2": 2.18, "r²SCAN": {"nearest_site_of_the_clean_cell_A": 1.59, "guest_to_neighbours_A": {"Ni": [2.0], "Si": [2.01, 2.02, 2.04]}, "guest_Voronoi_volume_A3": 12.1, "largest_move_of_the_host_A": 1.23, "guest_Bader_charge_e": -1.36, "segregation_energy_eV": -1.99}}], "lowest_form": {"segregation_energy_eV": {"r²SCAN": -3.37, "PBEsol": -3.19, "RPBE": -2.79}, "agreement": "The methods agree on the sign. In r²SCAN, PBEsol and RPBE the boundary binds the guest. They span 0.58 eV, or 17% of the largest."}, "cohesion": {"method": "The cell is parted at the weakest cut that was found for the clean boundary (others may be as weak) by 13 Å of vacuum, with a dipole correction, and relaxed. The change in the work of separation is the guest's energy on the faces less that in its lowest form at the boundary (Rice and Wang's measure), so a positive one strengthens it and a negative one embrittles it. This is ideal brittle parting, with no plasticity, and it matters only as far as the guest gathers there. r²SCAN relaxed 4 of the potential's forms on the faces.", "lab_check": "Too few measurements could be compared to pass or fail our changes to cohesion in conducting compounds. r²SCAN had the right sign for 0 of 2 guests that mechanical tests find to strengthen NiAl's boundaries, or for 2 of 2 with the guest left where the cut finds it. No other compound was checked.", "doubts": ["Some of these results are doubtful; see the notes after them."], "with_the_guest_in_its_lowest_form_on_or_just_under_either_face": {"form": "added, 1.9 Å beneath the outermost plane of a face, though open to the vacuum, on a site of Ni, whose atom it has pushed out", "r²SCAN": {"site_without_the_guest": {"neighbours": "5 Si at a mean 2.25 Å"}, "guest_to_the_pushed_atom_A": 4.34, "guest_to_neighbours_A": {"Si": [2.08, 2.09, 2.13, 2.14, 2.22]}, "largest_move_of_the_host_but_for_the_pushed_atom_A": 0.23, "guest_Bader_charge_e": -1.69, "change_in_work_function_eV": -0.09, "segregation_energy_eV": -3.59}, "change_in_work_of_separation_eV_per_guest": {"r²SCAN": -0.22, "PBEsol": -0.34, "RPBE": -0.15}, "at_this_coverage": {"r²SCAN": {"J_m2": -0.04, "percent_of_the_clean_work": -1.6}}, "agreement": "The methods agree on the sign. In r²SCAN, PBEsol and RPBE it lowers the work of separation of the boundary. They span 0.19 eV, or 56% of the largest."}, "with_the_guest_left_where_that_cut_finds_it": {"form": "added, 1.9 Å beneath the outermost plane of a face, though open to the vacuum, on a site of Ni, whose atom it has pushed out", "r²SCAN": {"site_without_the_guest": {"neighbours": "5 Si at a mean 2.25 Å"}, "guest_to_the_pushed_atom_A": 2.13, "guest_to_neighbours_A": {"Si": [2.1, 2.1, 2.14, 2.17, 2.2], "Ni": [2.13]}, "largest_move_of_the_host_but_for_the_pushed_atom_A": 0.45, "guest_Bader_charge_e": -1.52, "change_in_work_function_eV": -0.07, "segregation_energy_eV": -3.22}, "change_in_work_of_separation_eV_per_guest": {"r²SCAN": 0.16, "PBEsol": 0.06, "RPBE": 0.19}, "at_this_coverage": {"r²SCAN": {"J_m2": 0.03, "percent_of_the_clean_work": 1.2}}, "agreement": "The methods agree on the sign. In r²SCAN, PBEsol and RPBE it raises the work of this parting, which isn't the easiest. They span 0.13 eV, or 68% of the largest."}, "notes_on_the_results": {"doubts": ["In a form that counts on the faces, the pushed Ni atom lies 4.3 Å from the guest. So they're nearly two separate defects, which may gain more by parting further than was allowed.", "Relaxed again without the guest, the host of the lowest form on the faces ends in another form, 0.23 eV below the clean parted cell in r²SCAN. The guest's energies there count from that host. If it takes that form only once the guest has gone, they're too high by as much.", "Relaxed again without the guest, the host of the form that the cut leaves ends in another form, 0.23 eV below the clean parted cell in r²SCAN. The guest's energies there count from that host. If it takes that form only once the guest has gone, they're too high by as much.", "So its faces are metastable, and the value of a guest that disturbs them is unsure by up to about 0.9 eV."]}}, "structure": {"about": "The lowest form at the boundary, relaxed in r²SCAN, in Å, from the guest outwards. The boundary is normal to z.", "cell": [[5.386, 8.516, 0.0], [-5.386, 8.516, 0.0], [0.0, 0.0, 24.56]], "atoms": "B 0.00 0.00 0.00; Si 1.17 1.02 1.28; Si 1.40 0.70 -1.28; Si 1.25 -1.60 0.25; Ni -1.54 0.66 -1.24; Si -1.47 0.99 1.11; Si -1.53 -1.44 0.16; Ni 0.06 1.48 -2.95; Ni 2.50 -0.68 2.08; Ni 2.48 -1.33 -1.82; Ni -0.19 -3.20 1.07; Ni -0.21 1.99 2.79; Ni 2.45 2.48 0.09; Ni -2.83 -0.67 2.03; Ni -2.90 -1.34 -1.79; Si -1.43 -0.28 -3.43; Si -1.53 2.87 -1.87; Ni -2.89 2.47 0.10; Si 1.13 -2.39 2.76; Si 1.12 0.22 3.68; Si 1.30 -0.34 -3.61; Si 1.36 3.12 -1.89; Si -1.51 0.24 3.64; Si -1.52 -2.40 2.75; Si -0.22 -3.84 -1.01; Si 3.75 -1.34 0.16; Ni 3.78 0.65 -1.19; Si 3.85 0.96 1.06; Si -3.93 0.67 -1.22; Si 1.17 3.65 1.70; Si 1.25 -2.92 -2.78; Si -1.48 -2.85 -2.79; Si -1.57 3.66 1.72; Si -4.10 -1.45 0.20; Si -4.23 0.94 1.14; Ni -0.21 -1.49 4.48; Si -0.24 4.68 -1.03; Ni -0.08 -2.02 -4.46; Si -1.37 2.26 -4.53; Si 3.98 -0.29 -3.42; Si 1.34 2.27 -4.57; Si 3.86 -2.38 2.75; Si 3.87 0.19 3.66; Si 1.17 2.77 4.43; Si 1.20 -4.95 1.74; Si -1.56 2.78 4.43; Si -4.09 -0.36 -3.61; Si -1.58 -4.94 1.74; Ni -0.19 5.49 1.00; Si -4.23 0.17 3.66; Si 1.36 -5.39 -1.89; Ni 2.70 0.52 -5.28; Ni 2.49 -4.08 3.57; Ni -2.71 0.53 -5.29; Ni 2.51 1.07 5.32; Ni 2.67 3.90 -3.66; Ni -2.75 3.91 -3.68; Si -1.52 -5.66 -1.83; Ni -2.88 1.07 5.32; Ni 2.50 4.43 3.57; Si 1.15 -3.19 5.27; Si 1.15 -0.64 6.17; Si 1.31 -1.15 -6.11; Si -1.57 -3.20 5.27; Si 1.27 5.58 -2.77; Si -1.39 -1.15 -6.12; Si -1.54 -0.63 6.17; Si -1.49 5.66 -2.80; Si 1.28 -3.73 -5.32; Si -1.39 -3.74 -5.32; Si 1.16 6.14 2.75; Ni -0.04 3.13 -6.25; Ni -0.20 3.62 6.09; Ni -0.19 -6.67 2.73; Si 1.29 4.78 -5.32; Si 1.34 1.42 -7.01; Si -1.39 4.78 -5.32; Si -1.40 1.42 -7.02; Si 3.85 -0.64 6.16; Si 1.16 -5.77 4.37; Si 1.15 1.94 6.98; Si -1.55 -5.77 4.36; Si -1.52 1.94 6.98; Si 4.01 -1.15 -6.12; Si -4.08 -1.15 -6.12; Si -4.23 -0.64 6.16; Si 1.16 5.30 5.28; Ni 0.07 -7.09 -2.85; Si -1.57 5.31 5.27; Ni 2.47 -2.32 6.98; Ni -0.20 -4.91 6.04; Ni -0.02 -0.27 -7.79; Si -1.34 -6.28 -4.48; Ni -0.16 0.24 7.83; Si 1.31 -6.27 -4.53; Ni -0.07 6.48 -4.47; Ni -2.91 -2.32 6.98; Ni 2.64 -2.86 -6.97; Ni -2.74 -2.86 -6.97; Si 3.99 1.42 -7.02; Si 3.87 1.94 6.97; Si -4.05 1.42 -7.01; Ni -0.04 -5.40 -6.22; Ni -0.19 6.99 4.49; Si 1.13 -4.05 7.77; Si -1.56 -4.05 7.74; Si -1.53 -1.46 8.66; Si -1.36 -1.98 -8.60; Si 1.31 3.98 -7.92; Si 1.28 -1.99 -8.64; Si -1.40 3.99 -7.92; Si 1.14 4.47 7.78; Si 1.19 -1.50 8.86; Si -1.57 4.48 7.76; Si 1.31 -4.54 -7.90; Si -1.39 -4.54 -7.90; Ni 2.50 2.81 8.61; Ni 2.65 2.31 -8.72; Ni 5.23 0.23 7.83; Ni -2.74 2.31 -8.72; Ni -2.90 2.81 8.61; Si 3.85 -1.46 8.66; Si -1.36 0.61 -9.51; Si 1.27 1.04 9.50; Si 1.29 0.61 -9.53; Si 1.14 -6.57 6.97; Si 4.02 -1.98 -8.60; Si -1.51 1.14 9.51; Si -4.10 -2.00 -8.64; Ni -0.27 -3.24 9.37; Si -4.20 -1.50 8.86; Ni -0.04 -3.69 -9.57; Si 3.88 1.14 9.51; Si 4.02 0.61 -9.51; Si -4.10 0.60 -9.54; Si -4.11 1.04 9.50; Ni 2.66 -1.09 -10.20; Ni -2.72 -1.09 -10.20; Ni -0.04 4.83 -9.59; Ni -0.27 5.28 9.37; Ni -2.68 -0.53 10.46; Ni 2.70 -0.53 10.46; Si -1.60 3.63 10.37; Si 1.35 3.11 -10.59; Si -1.41 3.10 -10.59; Si 1.29 3.90 10.46; Ni -0.02 8.24 -7.80; Ni -0.05 1.27 -11.27; Si 0.01 2.06 11.25; Ni 1.12 -2.36 11.16; Si -1.37 -2.38 11.14; Si 1.29 -4.62 10.46; Si -1.42 -2.75 -11.08; Si -1.60 -4.88 10.37; Si 1.31 -2.76 -11.19; Si 1.35 -5.41 -10.59; Si -1.41 -5.42 -10.59; Si -1.55 -0.27 -12.06; Si 1.37 -0.41 -12.12; Si -1.42 5.78 -11.09; Si 3.83 -0.27 -12.06; Si 1.32 5.76 -11.20; Si -4.02 -0.41 -12.12; Si -1.37 6.14 11.14; Ni 1.12 6.16 11.16; Si 0.01 -6.46 11.25; Ni -2.68 -4.23 -12.24; Ni 2.71 -4.23 -12.24; Ni -0.05 -7.24 -11.27"}, "run_times": ["relaxations with the learned potential PET-MAD, which propose the guest's sites, 4 runs (96 to 168 atoms): 230 to 630 s each on 16 vCPUs (AMD EPYC, Intel Xeon).", "r²SCAN relaxation, 26 runs (96 to 169 atoms): 52 to 523 s each on 8 vCPUs (AMD EPYC, Intel Xeon).", "r²SCAN single point, with a search for lower electronic states, in the DFT code, 3 runs (96 to 97 atoms): 416 to 575 s each on 8 vCPUs (AMD EPYC, Intel Xeon).", "PBEsol stresses of the perfect crystal, for its lattice, in the DFT code (3 atoms): 6 s on 16 vCPUs (AMD EPYC).", "PBEsol single point, with a search for lower electronic states, in the DFT code, 2 runs (96 to 97 atoms): 155 to 204 s each on 8 vCPUs (AMD EPYC, Intel Xeon).", "RPBE stresses of the perfect crystal, for its lattice, in the DFT code (3 atoms): 6 s on 16 vCPUs (AMD EPYC).", "RPBE single point, with a search for lower electronic states, in the DFT code, 2 runs (96 to 97 atoms): 210 to 226 s each on 8 vCPUs (AMD EPYC, Intel Xeon).", "r²SCAN single point, with a search for lower electronic states, in the DFT code, 4 runs (168 to 169 atoms): 38 to 59 s each on one H100.", "r²SCAN single point, with a search for lower electronic states, in the DFT code, 6 runs (169 atoms): 536 to 905 s each on 16 vCPUs (AMD EPYC).", "PBEsol single point, with a search for lower electronic states, in the DFT code, 4 runs (168 to 169 atoms): 21 to 35 s each on one H200.", "RPBE single point, with a search for lower electronic states, in the DFT code, 4 runs (168 to 169 atoms): 18 to 25 s each on one H200.", "r²SCAN relaxation, 7 runs (168 to 169 atoms): 18 to 23 s each on one H200.", "r²SCAN relaxation, 6 runs (168 to 169 atoms): 15 to 28 s each on one H100.", "r²SCAN single point, with a search for lower electronic states, in the DFT code, 2 runs (168 to 169 atoms): 51 s each on one H200.", "PBEsol single point, with a search for lower electronic states, in the DFT code, 3 runs (168 to 169 atoms): 27 s each on one H100.", "RPBE single point, with a search for lower electronic states, in the DFT code, 3 runs (168 to 169 atoms): 28 to 40 s each on one H100."]}